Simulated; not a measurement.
{"formula": "Au4ZnAl", "space_group": "C2/c", "property": "orbital make-up of the electronic states", "method": {"name": "r²SCAN, with Löwdin's projections of the states", "program": "our DFT code", "known_error": "In our tests on 61 crystals, our DFT code and VASP agreed within 0.05 eV on a centre and 1 point on a share nine times in ten, but another choice of orbitals often changes a share by 10 to 60% of itself, and typically moves a centre by 0.1 eV, or by 0.3 for an early metal's d and 0.7 for a metal's p."}, "notes": ["Our DFT code projects the states on free atoms' orbitals, made orthogonal by Löwdin's method, and our own script averages over energy, so counts and shares are approximate.", "A shell's centre is the mean energy of the middle 80% of its filled states, over all its element's atoms, and its marks are the means around their 10% and 90% points. Its count includes its share of the bonds, so a formally empty shell has one too.", "In our tests against measurement (in arXiv:1505.05245 and arXiv:2007.11150), r²SCAN put the d states of Zn and Cd 1.6 to 3.2 eV too high.", "Energies are from the Fermi level, and states are counted down to −12 eV, or −17 for Zn 3d and Al 3p. A shell may have gaps between its marks, so its centre is a mean and needn't be a level. Weight in a distant band can pull a mark far out, and the centre too.", "Densities of states are of both spins, and are converged to about 5%, except beside narrow peaks and in dips. Those at the Fermi level are averaged over about 0.1 eV, so beside a steep edge they take in its tail.", "These states are calculated without spin–orbit coupling, which would split Au 5d."], "caution": "Some of these results are doubtful; see the notes after them.", "values": {"filled_shells": {"Au 5d": {"electrons_per_atom": 9.7, "centre_eV": -4.96, "lower_mark_eV": -6.8, "upper_mark_eV": -3.3}, "Zn 3d": {"electrons_per_atom": 10.0, "centre_eV": -7.71, "lower_mark_eV": -8.0, "upper_mark_eV": -6.5}, "Al 3p": {"electrons_per_atom": 2.5, "centre_eV": -4.66, "lower_mark_eV": -8.3, "upper_mark_eV": -0.7}}, "states_at_the_fermi_level_per_eV_per_atom": 0.26, "mean_states_per_eV_per_atom_in_ranges_from_the_fermi_level": {"−1.5 to 0 eV": 0.28, "−0.3 to 0 eV": 0.27, "0 to 0.3 eV": 0.26, "0 to 1.5 eV": 0.26}, "shares_at_the_fermi_level_percent": {"Al 3p": 22, "Au 5d": 18, "the rest": 60}, "states_at_the_fermi_level_per_eV_per_atom_of_its_element": {"Au 5d": 0.071, "Zn 3d": 0.006, "Al 3p": 0.35}}, "structure": {"cell": {"a": 7.002, "b": 9.985, "c": 6.203, "beta": 108.99}, "sites": [["Au", "8f", 0.1108, 0.194, 0.0917], ["Au", "8f", 0.1965, 0.4123, 0.4212], ["Zn", "4e", 0, 0.6324, 0.25], ["Al", "4e", 0, 0.9666, 0.25]], "relaxed_in": "r²SCAN", "starting_structure": "a calculated one from the Alexandria database"}, "ground_state": {"method": "r²SCAN", "program": "our DFT code", "energy_above_hull_meV_per_atom": 51, "magnetic_order": "none"}, "notes_on_the_results": {"notes": ["Within 1.5 eV of the Fermi level the density of states, per eV and atom and averaged over about 0.1 eV, is highest (0.32) at −0.35 eV. Within 1.5 eV of the Fermi level it is lowest (0.24) at +0.50 eV.", "The rest of the states lies in shells that aren't named, such as most elements' outer s, or in no orbital, as between the atoms. At the Fermi level it is so large that the named shells are a poor description. Most metals' empty p shells aren't projected on, so their neighbours' counts and shares take in part of that weight."]}, "run_times": {"this_property": ["Our DFT code, r²SCAN single point with density of states (12 atoms, 294 k-points, 1,584-point k-mesh for the density of states): 44 s on 16 vCPUs (AMD EPYC)."]}}